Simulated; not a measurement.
{"material": "amorphous Ge₂₈Se₅₃S₁₉", "nominal_atomic_percent": {"Ge": 28.0, "S": 19.0, "Se": 53.0}, "how_its_cells_were_made": "A learned potential (a NEP) cooled 6 melts of about 100 atoms (starting temperature 1200 K) at 0.7 K/ps, under 0.3 GPa, and another, PET-MAD, annealed them. VASP, in r²SCAN+rVV10 without spin, then relaxed each glass's atoms and volume at 0 K. The melts were cooled under a load, which was chosen to bring six trial glasses near their measured densities. So fast a quench leaves more disorder than a real glass has, and the composition may really crystallise or unmix.", "cell": "Number 6 of 6. One cell's values scatter about the glass's.", "atoms_in_the_cell": {"Ge": 28, "S": 19, "Se": 53}, "structure": {"method": "A learned potential's quench, last relaxed in r²SCAN+rVV10 by our DFT code.", "cubic_cell_side_angstrom": 14.622, "positions_angstrom": {"Ge": [[3.98, 14.28, 14.0], [7.32, 10.32, 4.28], [11.03, 11.7, 6.51], [0.17, 0.5, 4.47], [2.38, 2.87, 14.2], [12.98, 4.98, 8.39], [7.31, 10.88, 0.79], [4.46, 8.07, 11.99], [11.66, 0.52, 12.17], [1.01, 5.45, 0.65], [12.82, 12.07, 14.24], [4.71, 10.13, 5.64], [3.95, 10.22, 0.02], [5.33, 0.51, 8.62], [3.81, 7.59, 7.73], [7.77, 7.64, 12.96], [9.79, 12.96, 13.48], [8.46, 2.81, 1.27], [1.06, 6.88, 6.61], [1.06, 11.98, 0.58], [8.5, 13.97, 7.77], [2.7, 1.13, 6.6], [11.48, 3.78, 10.72], [8.69, 4.33, 12.79], [13.91, 6.67, 3.54], [11.81, 13.26, 9.28], [10.3, 1.61, 3.44], [11.18, 4.75, 5.12]], "S": [[2.25, 12.13, 4.03], [1.3, 6.6, 2.56], [1.99, 10.01, 0.99], [10.4, 8.82, 4.73], [5.24, 11.32, 1.46], [8.24, 2.34, 13.71], [12.39, 2.88, 8.89], [4.25, 2.34, 9.29], [12.0, 2.67, 12.62], [14.2, 7.97, 5.35], [9.66, 14.27, 11.69], [2.95, 5.07, 14.23], [5.27, 9.25, 7.62], [4.17, 1.81, 0.27], [8.75, 9.33, 5.78], [6.1, 11.85, 5.37], [9.86, 7.3, 12.19], [11.68, 14.45, 3.33], [6.85, 5.58, 13.11]], "Se": [[14.12, 6.58, 13.82], [2.11, 13.97, 1.06], [0.13, 12.0, 12.97], [9.34, 13.18, 5.69], [11.29, 6.03, 7.12], [0.7, 0.72, 7.81], [13.03, 12.58, 7.38], [4.94, 6.04, 9.15], [7.03, 4.61, 1.84], [13.69, 1.49, 6.31], [7.53, 12.75, 13.95], [13.45, 0.93, 2.55], [8.12, 8.67, 0.48], [13.28, 4.45, 4.04], [0.4, 3.18, 0.93], [3.01, 0.25, 11.8], [6.15, 13.94, 10.48], [13.34, 14.31, 10.76], [11.73, 10.64, 4.52], [1.47, 1.96, 12.21], [3.9, 3.09, 7.22], [10.45, 2.55, 5.63], [12.21, 7.66, 2.17], [10.44, 5.73, 13.64], [4.48, 7.94, 14.36], [3.22, 6.6, 5.64], [3.67, 6.0, 11.09], [3.96, 11.45, 12.6], [7.14, 1.18, 7.21], [10.89, 10.87, 13.6], [9.12, 3.86, 10.5], [13.6, 11.69, 1.77], [8.14, 0.93, 2.69], [7.38, 12.38, 9.15], [5.6, 8.7, 3.93], [8.71, 11.31, 2.64], [2.92, 9.72, 11.33], [13.63, 8.47, 0.49], [7.61, 4.6, 4.1], [1.66, 8.36, 8.39], [2.42, 10.64, 5.73], [0.53, 4.76, 7.51], [11.07, 11.19, 10.15], [11.68, 14.3, 14.47], [6.62, 8.83, 11.29], [2.35, 1.37, 4.28], [10.37, 0.44, 8.72], [12.67, 5.83, 10.61], [0.25, 12.73, 4.75], [9.44, 6.05, 4.07], [3.83, 13.81, 7.37], [9.91, 10.43, 8.21], [10.76, 3.21, 1.75]]}}, "density": {"method": "The volume that VASP's r²SCAN+rVV10 gave after the learned potential's quench.", "known_error": "It was about 4% under the measured density in 32 chalcogenide glasses and films.", "g_per_cm3": 3.63}, "thermal_conductivity": {"method": "Calculated by the harmonic theory of Allen and Feldman, in r²SCAN+rVV10 without spin, by our plane-wave PAW DFT code. That relaxed the cell's atoms again at its volume, to 0.003 eV/Å, and found its force constants by perturbation theory, at 300 eV and Γ. They were interpolated to 4×4×4 wavevectors, with the long-ranged forces of the Born charges. A mode's diffusivity sums its couplings to the others by the heat flux, and we gave that sum's delta function a Gaussian's standard deviation of 0.47 meV, which is four spacings of the lower half of the modes. The modes have Bose–Einstein statistics, and the structure is frozen at every temperature. Anharmonicity, the long free paths of sound waves, any electrons' heat and a film's interfaces are left out.", "known_error": "It usually reads low, and it failed its check on changes. For about 35 chalcogenide glasses and films at room temperature, it gave a median of about 0.75 of the measured value, and 0.6 to 1.15 for eight in ten. Most bulk selenides read about 0.7, as did Ge₂Sb₂Te₅, the best-measured film, while one laboratory's films and two Te-rich glasses mostly read high. It followed the changes among bulk Ge–Ga–Se glasses, but among like tellurides it did worse than assuming none. Other temperatures are unchecked, and many such glasses soften or crystallise below 600 K.", "at_300_k_w_per_m_k": 0.128, "along_x_y_and_z_at_300_k_w_per_m_k": [0.129, 0.11, 0.147], "by_temperature_w_per_m_k": {"100 K": 0.113, "150 K": 0.121, "200 K": 0.125, "250 K": 0.127, "300 K": 0.128, "400 K": 0.13, "500 K": 0.13, "600 K": 0.131}}, "dielectric_response": {"method": "Perturbation theory in r²SCAN+rVV10 by our DFT code, on one shifted k-point, with the ions' part from the harmonic modes at Γ. One soft mode can dominate that part in a cell.", "known_error": "These weren't checked against measurements, and defect levels in a quenched cell's gap can inflate them. In 99 chalcogenide cells the electronic constant was a median 6% above that of a method in VASP, and the static one 9%.", "electronic_dielectric_constant": 5.41, "static_dielectric_constant": 7.14, "mean_born_charges_e": {"Ge": 2.33, "S": -1.14, "Se": -0.82}}, "run_times": ["r²SCAN+rVV10 relaxation, perturbation theory with a field and Allen–Feldman sums in our DFT code (100 atoms): 995 s on 16 vCPUs (AMD EPYC)."]}